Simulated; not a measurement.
{"series": "Re through openings in monolayer 1T-PtS₂", "what_changes": "the opening", "about": "These values are gathered from the members' own records, and the series may have further members that aren't given here. A pair of members is compared in the methods that have both. The methods disagree on it if two put it in opposite orders, each by more than any stated margin, and it's otherwise too close to tell if one is within that margin. Signs are counted likewise. A percentage is null where the mean size is within the margin. Agreement between methods doesn't show that they're right.", "quantities": [{"quantity": "the barrier for one neutral atom to pass through, from where it lands on the upper face (0 where it falls into the opening; a low one can hide a deep trap, as it leaves out the energy to get away), in eV", "methods_and_checks": ["Plane-wave PAW DFT in our DFT code, on a neutral, free-standing sheet. r²SCAN+rVV10 (in TaS₂ and NbS₂, rev-vdW-DF2) relaxed the minima and paths, which the learned potential PET-MAD-S 1.6 proposed, and the other functionals are single points at its structures. The barriers are unchecked, as we found no measured one for a metal's passage through a known opening. Against related measurements, mostly on supported sheets or bulk crystals, r²SCAN+rVV10 missed two of our marks. Taking a top under the free atom's energy plus 0.3 eV as passable, it gave 4 of 5 reported outcomes (3 of them inferred with DFT's help), but not the only one that was blocked, Au at bilayer silica. For K on graphene it gave a binding 46% (0.46 eV) stronger, and a height just over 7% lower, than those on graphite, against marks of 25% and 7%. It met our marks on 6 bond lengths in graphene's holes (1.2% off on average; 4 are EXAFS fits of N-doped carbon powders) and on adatoms' sites and magnetism (5 of 6 right, but not Co's site). The search can miss a lower path or minimum. A second one, with other random starts and twice the effort, moved 5 of 58 random cases' barriers by over 0.1 eV: one down by 0.4 eV (53%), and four up by 8 to 14%. Another learned potential led DFT to a barrier over 0.1 eV lower in 2 of 27 (by 4 to 5%), and to such a deeper minimum in 1 of 28 (by 7% of its binding). Cells about twice as large moved 10 barriers by 0.05 eV on average (1.5% of their mean, but 45% of the smallest), and their binding energies by up to 7%, though the cases that depend most on the k-mesh weren't among them. In 4 cases VASP, on the same structures, differed by up to 0.02 eV in the barrier (at most 8%) and up to 0.13 eV in the binding energy (29% of that one)."], "members": [{"member": "no defect", "note": "In r²SCAN+rVV10 the cell's moment is 3 μB at the upper landing and 1 at the top, so the barrier assumes that the spin changes freely on the way. The finer k-mesh moved r²SCAN+rVV10's binding energy from 5.22 to 4.94 eV, so it probably depends on the cell's size too.", "r²SCAN+rVV10": 1.73, "HSE06+rVV10": 1.62, "rev-vdW-DF2": 1.36, "RPBE": 1.54}, {"member": "one S vacancy in the upper face", "note": "A trap lies on the path, out of which the atom has to climb about 4.7 eV in r²SCAN+rVV10, more than the barrier from above. On the way from below the atom meets a trap, out of which it has to climb about 5.8 eV in r²SCAN+rVV10, more than the barrier from that side. The program couldn't confirm that the top is a first-order saddle.", "r²SCAN+rVV10": 3.98, "HSE06+rVV10": 4.18, "rev-vdW-DF2": 3.59, "RPBE": 3.16}, {"member": "two S vacancies, one in each face and as close as they can be", "note": "A trap lies on the path, out of which the atom has to climb about 2.7 eV in r²SCAN+rVV10, more than the barrier from above. The finer k-mesh moved r²SCAN+rVV10's barrier from 0.91 to 0.79 eV, so it probably depends on the cell's size too. ", "r²SCAN+rVV10": 0.79, "HSE06+rVV10": 0.8, "rev-vdW-DF2": 0.54, "RPBE": 0.52}], "agreement": {"margin": 0.1, "all methods": {"on_each_member's_sign": {"agree": 3, "disagree": 0}, "on_each_pair's_order": {"agree": 3, "disagree": 0}}, "HSE06+rVV10 against r²SCAN+rVV10": {"on_each_member's_sign": {"agree": 3, "disagree": 0}, "on_each_pair's_order": {"agree": 3, "disagree": 0}, "mean_difference": 0.0333, "mean_absolute_difference_as_percent_of_the_mean_size": 4.9, "mean_absolute_difference_in_changes_between_members_as_percent_of_their_mean_size": 9.7}, "rev-vdW-DF2 against r²SCAN+rVV10": {"on_each_member's_sign": {"agree": 3, "disagree": 0}, "on_each_pair's_order": {"agree": 3, "disagree": 0}, "mean_difference": -0.337, "mean_absolute_difference_as_percent_of_the_mean_size": 15.5, "mean_absolute_difference_in_changes_between_members_as_percent_of_their_mean_size": 4.4}, "RPBE against r²SCAN+rVV10": {"on_each_member's_sign": {"agree": 3, "disagree": 0}, "on_each_pair's_order": {"agree": 3, "disagree": 0}, "mean_difference": -0.427, "mean_absolute_difference_as_percent_of_the_mean_size": 19.7, "mean_absolute_difference_in_changes_between_members_as_percent_of_their_mean_size": 19.7}}}, {"quantity": "the atom's binding energy in the deepest minimum that was found at the opening with the sheet's atoms in their places, from the free atom (positive where it binds), in eV", "methods_and_checks": ["Plane-wave PAW DFT in our DFT code, on a neutral, free-standing sheet. r²SCAN+rVV10 (in TaS₂ and NbS₂, rev-vdW-DF2) relaxed the minima and paths, which the learned potential PET-MAD-S 1.6 proposed, and the other functionals are single points at its structures. The barriers are unchecked, as we found no measured one for a metal's passage through a known opening. Against related measurements, mostly on supported sheets or bulk crystals, r²SCAN+rVV10 missed two of our marks. Taking a top under the free atom's energy plus 0.3 eV as passable, it gave 4 of 5 reported outcomes (3 of them inferred with DFT's help), but not the only one that was blocked, Au at bilayer silica. For K on graphene it gave a binding 46% (0.46 eV) stronger, and a height just over 7% lower, than those on graphite, against marks of 25% and 7%. It met our marks on 6 bond lengths in graphene's holes (1.2% off on average; 4 are EXAFS fits of N-doped carbon powders) and on adatoms' sites and magnetism (5 of 6 right, but not Co's site). The search can miss a lower path or minimum. A second one, with other random starts and twice the effort, moved 5 of 58 random cases' barriers by over 0.1 eV: one down by 0.4 eV (53%), and four up by 8 to 14%. Another learned potential led DFT to a barrier over 0.1 eV lower in 2 of 27 (by 4 to 5%), and to such a deeper minimum in 1 of 28 (by 7% of its binding). Cells about twice as large moved 10 barriers by 0.05 eV on average (1.5% of their mean, but 45% of the smallest), and their binding energies by up to 7%, though the cases that depend most on the k-mesh weren't among them. In 4 cases VASP, on the same structures, differed by up to 0.02 eV in the barrier (at most 8%) and up to 0.13 eV in the binding energy (29% of that one)."], "members": [{"member": "no defect", "note": "In its deepest minimum the guest has taken the site of one Pt, which it has pushed 1.9 Å away. That minimum still counts, as that atom keeps at least half of its bonds. The finer k-mesh moved r²SCAN+rVV10's binding energy from 5.22 to 4.94 eV, so it probably depends on the cell's size too.", "r²SCAN+rVV10": 4.94, "HSE06+rVV10": 4.33, "rev-vdW-DF2": 5.26, "RPBE": 4.32}, {"member": "one S vacancy in the upper face", "note": "In r²SCAN+rVV10 a minimum with an atom of the sheet out of its place lies 1.88 eV deeper. In r²SCAN+rVV10 a minimum away from the opening lies 0.13 eV deeper. The program couldn't confirm that the top is a first-order saddle.", "r²SCAN+rVV10": 5.16, "HSE06+rVV10": 5.01, "rev-vdW-DF2": 4.7, "RPBE": 3.7}, {"member": "two S vacancies, one in each face and as close as they can be", "note": "In r²SCAN+rVV10 a minimum with an atom of the sheet out of its place lies 1.21 eV deeper. The finer k-mesh moved r²SCAN+rVV10's barrier from 0.91 to 0.79 eV, so it probably depends on the cell's size too. ", "r²SCAN+rVV10": 5.86, "HSE06+rVV10": 5.57, "rev-vdW-DF2": 5.71, "RPBE": 4.66}], "agreement": {"margin": 0.1, "all methods": {"on_each_member's_sign": {"agree": 3, "disagree": 0}, "on_each_pair's_order": {"agree": 2}}, "HSE06+rVV10 against r²SCAN+rVV10": {"on_each_member's_sign": {"agree": 3, "disagree": 0}, "on_each_pair's_order": {"agree": 3, "disagree": 0}, "mean_difference": -0.35, "mean_absolute_difference_as_percent_of_the_mean_size": 6.6, "mean_absolute_difference_in_changes_between_members_as_percent_of_their_mean_size": 50.0}, "rev-vdW-DF2 against r²SCAN+rVV10": {"on_each_member's_sign": {"agree": 3, "disagree": 0}, "on_each_pair's_order": {"agree": 2}, "mean_difference": -0.0967, "mean_absolute_difference_as_percent_of_the_mean_size": 5.8, "mean_absolute_difference_in_changes_between_members_as_percent_of_their_mean_size": 84.8}, "RPBE against r²SCAN+rVV10": {"on_each_member's_sign": {"agree": 3, "disagree": 0}, "on_each_pair's_order": {"agree": 2}, "mean_difference": -1.09, "mean_absolute_difference_as_percent_of_the_mean_size": 20.6, "mean_absolute_difference_in_changes_between_members_as_percent_of_their_mean_size": 91.3}}}]}